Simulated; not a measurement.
{"formula": "CaCu4P3", "space_group": "P4/mmm", "property": "surface energy and work function", "of": {"face": "(1 0 0)", "terminations": ["CaCu2P, with Cu2P2 at 1.99 Å beneath it as cut", "Cu2P2, with CaCu2P at 1.99 Å beneath it as cut"]}, "method": {"name": "r²SCAN on a slab", "program": "dft", "known_error": "In our r²SCAN tests, work functions were 0.2 eV too low on average and up to 0.7 (37 faces of 16 crystals), and five elements' mean surface energies within 21% of measurement; compounds' are untested."}, "notes": ["The surface stress is rough: in our test on one face of a metal, it went from 0.8 to 1.9 N/m with the mesh and the thickness.", "The slab's two sides differ, so its energy and stress are their means, and any pair of numbers is in the order of the terminations.", "The slab is bare and stoichiometric. A learned potential (PET-OMat) chose its cut and starting positions, from which r²SCAN relaxed it, with its middle held. A reconstruction may have been missed, and no other thickness was tried."], "structure": {"cell": {"a": 3.976, "c": 7.422}, "sites": [["Ca", "1a", 0, 0, 0], ["Cu", "4i", 0, 0.5, 0.3221], ["P", "1b", 0, 0, 0.5], ["P", "2h", 0.5, 0.5, 0.1511]], "relaxed_in": "r²SCAN", "starting_structure": "a calculated one from the Alexandria database", "slab": {"atoms": 24, "thickness_A": 11.9, "surface_cell": {"a": 3.98, "b": 7.42, "gamma": 90.0}}}, "values": {"mean_surface_energy_J_per_m2": 1.05, "work_function_eV": [3.49, 4.87], "mean_tensile_surface_stress_averaged_over_directions_N_per_m": 1.0, "outer_atoms_move_out_from_slab_middle_A": [{"Ca": -0.07, "Cu": -0.2, "P": 0.19}, {"Cu": -0.22, "P": 0.07}]}, "ground_state": {"method": "r²SCAN", "program": "dft", "energy_above_hull_meV_per_atom": 0, "magnetic_order": "none"}, "notes_on_the_results": {"notes": ["The cut breaks 13.6 Ca–P (3.03 Å), 13.6 Cu–Cu (2.81 Å) and 13.6 Cu–P (2.36 to 2.39 Å) bonds per nm², for the two new faces together."]}, "run_times": {"this_property": ["The learned potential PET-OMat, first guess at the structure, which DFT may not use (8 atoms): 7 s on 4 vCPUs (Intel Xeon).", "The learned potential PET-OMat, screening and relaxations of candidate slabs, 3 runs (at most 112 atoms): from 31 s (1 face) to 5.4 min (12 faces) on 16 vCPUs, summing to 6.7 min.", "r²SCAN relaxation in a fixed cell, 3 runs (cell with vacuum, 5 steps): from 44 s (32 atoms, 49 k-points) to 2.0 min (32 atoms, 40 k-points) on 16 vCPUs (Intel Xeon), summing to 4.0 min.", "r²SCAN single point, 4 runs: from 38 s (16 atoms, 900 k-points) to 78 s (32 atoms, 70 k-points, cell with vacuum) on 16 vCPUs (Intel Xeon), summing to 3.5 min.", "r²SCAN single point, 2 runs (8 atoms): 67 s (1,904 k-points) and 1.8 min (1,680 k-points) on 4 vCPUs (Intel Xeon).", "Together these used 4.0 vCPU-hours.", "These runs were for 3 cuts of its faces together."]}}